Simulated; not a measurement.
{"formula": "BaMgTe2O7", "space_group": "Ama2", "property": "point defect", "of": {"defect": "Mg vacancy"}, "method": {"name": "r²SCAN supercell at one k-point, searched from several starting structures in PBEsol, corrected for its size, and set against HSE06's band edges", "program": "VASP 6.6.1, with our DFT code for the band edges and the permittivity, and pydefect 0.10.1 for the correction"}, "notes": ["Charges from +4 to −2 were calculated, in a supercell of 88 atoms whose images lie 10.1 Å apart. There, at one mean-value k-point, away from Γ, VASP relaxed 27 defect structures with PBEsol, and then, with r²SCAN, the best at each charge that the defect held. A relaxation stops, often at its first step in the second functional, once it is predicted to gain under 4 meV more in the first or 8 meV in the second, and that gain is counted. One that runs out of steps may have up to 50 meV left. The size correction (after Kumagai and Oba) uses a static permittivity of 9.1 to 18.9 by axis.", "Each charge's spin was chosen at a k-point that splits degenerate levels, and in PBEsol unless another came close there, so a higher one may be the true one. Only the nearest neighbours are listed, so longer bonds may be left out.", "The remaining notes are on the crystal's structure and ground state.", "The gap in r²SCAN is typically 20 to 30% too narrow, by our tests."], "caution": "Some of these results are doubtful; see the notes after them.", "structure": {"cell": {"a": 5.579, "b": 15.279, "c": 7.324}, "sites": [["Ba", "4b", 0.25, 0.2088, 0], ["Mg", "4b", 0.25, 0.1175, 0.4856], ["Te", "4b", 0.25, 0.4221, 0.7383], ["Te", "4b", 0.25, 0.4263, 0.2553], ["O", "4a", 0, 0, 0.125], ["O", "4b", 0.25, 0.364, 0.4975], ["O", "4b", 0.25, 0.4857, 0.9641], ["O", "8c", 0.0057, 0.1439, 0.6879], ["O", "8c", 0.0061, 0.3444, 0.8089]], "relaxed_in": "r²SCAN", "starting_structure": "a measured one from the Crystallography Open Database"}, "values": {"stable_charges": null, "transition_levels": null, "formation_energy_with_fermi_level_at_valence_band_top_eV": null, "formation_energy_with_fermi_level_in_mid_gap_eV": null}, "ground_state": {"method": "r²SCAN", "program": "our DFT code", "energy_above_hull_meV_per_atom": 0, "magnetic_order": "none"}, "notes_on_the_results": {"notes": ["The band edges are HSE06's, by our DFT code, 3.8 eV apart. Aligned by the mean electrostatic potential, HSE06's valence-band top lies 0.85 eV below r²SCAN's, and its conduction-band bottom 0.30 eV above r²SCAN's, whose gap is 2.66 eV with the supercell's settings. These values leave out spin–orbit coupling, which hardly changes the ground state's gap. Unless it is said below, a deep level stays put while those edges move, so its depth changes by that edge's shift.", "The defect's levels aren't settled, since at a charge of +3 a run didn't finish or didn't settle.", "The study goes on without counting those runs of the defect, so none of the numbers below is settled. As the Fermi level rises through the gap, the defect's charge goes from +4 to 0, then −1, then −2. (+4/0) lies 0.53 eV above the valence-band top and 3.29 eV below the conduction-band bottom. It takes more than one electron at once (negative U), and there the charge +3 lies 0.62 eV higher, +2 lies 1.27 eV higher and +1 lies 0.81 eV higher. (0/−1) lies 1.19 eV above the valence-band top and 2.62 eV below the conduction-band bottom. (−1/−2) lies 1.40 eV above the valence-band top and 2.42 eV below the conduction-band bottom.", "At a charge of 0, with two unpaired electrons and 70% of the atoms' spin on two O, its 5 nearest O (at first 2.01 to 2.05 Å away) move about 0.05 Å outwards. At a charge of −1, with one unpaired electron and 72% of the atoms' spin on two O, its 5 nearest O (at first 2.01 to 2.05 Å away) move about 0.15 Å outwards. At a charge of −2, its 5 nearest O (at first 2.01 to 2.05 Å away) move about 0.15 Å outwards. At a charge of +4, one O atom nearby moves 1.7 Å, into the empty site, and then has 2 O at 1.45 Å, while 2 other O atoms move 1.1 to 1.7 Å, and 7 atoms have between them formed 3 O–O bonds of 1.45 Å and 2 O–Te bonds of 2.03 to 2.27 Å.", "Formation energy, not settled: 3.42 eV with the Fermi level in mid-gap (2.54 eV at the valence-band top and −0.40 eV at the conduction-band bottom), under the conditions of growth that favour the defect most, with a chemical potential, counted from the element at 0 K, of −5.31 eV for Mg, in equilibrium with O₂ gas at 1000 K and 1 bar and solid BaTe₂O₆ from the Materials Project. Under the conditions that favour it least, it costs 0.47 eV more. Where the energy is below zero, the defect would form until it had moved the Fermi level.", "At a charge of −1 the defect can capture an electron from the conduction-band bottom, which frees 2.42 eV. Its luminescence isn't settled, since its levels aren't, so these numbers are only for information. The atoms then move, by 2.1 amu^½ Å in mass-weighted distance, and give 0.76 eV to phonons, so the emission peaks at 1.66 eV. Of that relaxation, 0.32 eV is the correction for the cell's size, mostly for the ions' polarisation beyond it. The motion and its forces are only those within the cell. By the forces that set off that motion, the phonons' mean energy is 64 meV, and so the Huang–Rhys factor is 12. That makes the band 0.52 eV wide at half its height in the cold, and 0.56 eV at 300 K. The two states' parabolas cross 0.90 eV up, which is the classical barrier to capture without light. Any error in HSE06's gap passes into these energies.", "At a charge of +3 at least one starting structure didn't settle, or rearranged the whole cell, and is left out. (+4/0) lies inside r²SCAN's own valence band, and is in the gap only if it really stays put while that edge moves to HSE06's."], "on_the_method": {"known_error": "This sort of defect wasn't checked systematically, but donors' levels deeper than 0.1 eV were 0.4 eV from measured ones on average, and anion vacancies' 0.6 eV; formation energies were 0.5 eV off for Schottky and Frenkel pairs, nearly all in halides, and a like calculation of neutral oxygen vacancies was 0.8 eV off."}}, "run_times": {"this_property": ["Our DFT code, r²SCAN single point (22 atoms, 36 k-points): 17 s on 4 vCPUs (AMD EPYC).", "Our DFT code, HSE06 single point with band energies (22 atoms, 36 k-points, bands at 1 k-point): 2.0 min on 16 vCPUs (AMD EPYC).", "Our DFT code, r²SCAN single point with band energies (22 atoms, 64 k-points, bands at 4 k-points): 23 s on 4 vCPUs (AMD EPYC).", "Our DFT code, r²SCAN DFPT Γ-point phonons, permittivity and Born charges with their ground state (22 atoms, 48 k-points, further k-points of its own for the field's response): 2.4 min on 16 vCPUs (AMD EPYC).", "pydefect, finite-size charge corrections, 30 runs: 2 to 4 s each on 4 vCPUs, summing to 73 s.", "Its runs, timed or not, include those on the perfect crystal, and any on an element, but not those behind its hull of competing phases."]}}